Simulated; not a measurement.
{"material": "amorphous Si₉₂Al₈ oxynitride with 90% N", "family": "silicate glasses and oxynitrides", "design": {"base": "Si", "second": "Al", "second_percent": 8, "third": null, "third_percent": 0, "fourth": null, "fourth_percent": 0, "nitrogen": 90}, "nominal_atomic_percent": {"Al": 3.4, "N": 51.73, "O": 5.75, "Si": 39.12}, "method": "One cell of this glass, which learned potentials quenched from the melt and DFT then relaxed. One cell's values scatter about the glass's. Springs kept the hot anions from pairing. So fast a quench leaves more disorder than a real glass has, and the composition may really crystallise or unmix. VASP then calculated the cells in r²SCAN+rVV10 at one k-point, without spin. A cell counts as relaxed if no force is over 0.15 eV/Å. A learned potential proposes how the ions follow a strain or a field, and directions in which it slides are pinned. That can leave one cell's modulus a fifth too high. The moduli are Voigt's averages, an upper bound. Neighbours are counted within 1.32 times the cation's usual distance to its three nearest anions, and their means are over the cations. The mean bond length averages each kind of bond's median. The formation energy is from the elements' crystals and molecules, whose runs had their own cutoff and k-meshes, with no correction. The electrons' responses are plain r²SCAN's. The spectrum is of independent electrons on a finer mesh, with the empty bands raised by HSE06's shift. Tauc's line is fitted where α is 30,000 to 200,000 per cm, and no gap is given where it ends well below the cells' lowest transitions. The index is at 633 nm, from ε∞ in a finite field, with that spectrum's dispersion.", "check_against_measurements": {"summary": "Against measurements on dense films and bulk glasses of oxides and oxynitrides, this method's mean error, and its root-mean-square error in a change, were: density 1% low and 5% (45 cases); Young's modulus 18% low and 21% (29 cases); index 1% high and 3% (34 cases); dielectric constant κ 3% low and 37% (76 cases); Tauc gap 13% low and 23% (31 cases, and 1 with no value). Over amorphous materials of all sorts, they were 1% high and 2% for 50 bond lengths, and 1% high and 13% for 53 coordination numbers. No formation energy or thermal conductivity was compared.", "properties": {"density": {"bar": "met", "least_change_taken_as_resolved": "12%"}, "Young's modulus": {"bar": "missed, with an error in a change of 21% (23% among films), against a bar of 11% and 64% for predicting no change", "least_change_taken_as_resolved": "26%"}, "refractive index": {"bar": "missed, with an error in a change of 4.1% among films, against a bar of 3.5% and 19% for predicting no change", "least_change_taken_as_resolved": "7%"}, "dielectric constant κ": {"bar": "missed, with an error in a change of 37% (45% among films), against a bar of 15% and 90% for predicting no change", "least_change_taken_as_resolved": "45%"}, "Tauc gap": {"bar": "missed, with an error in a change of 23%, against a bar of 9% and 39% for predicting no change", "least_change_taken_as_resolved": "26%"}, "mean bond length": {"bar": "missed, with an error in a change of 2.7% among films, against a bar of 2% and 22% for predicting no change", "least_change_taken_as_resolved": "4%"}, "mean coordination number": {"bar": "missed, with an error in a change of 13% (15% among films), against a bar of 10% and 69% for predicting no change", "least_change_taken_as_resolved": "17%"}}}, "atoms_in_the_cell": {"Al": 3, "N": 53, "O": 5, "Si": 40}, "density_g_per_cm3": 2.996, "youngs_modulus_gpa": 244.861, "mean_coordination": 4.093, "mean_bond_length_angstrom": 1.747, "formation_energy_ev_per_atom": -1.229, "static_dielectric_constant": 8.413, "refractive_index": 1.995, "tauc_gap_ev": 4.455, "bulk_modulus_gpa": 166.792, "shear_modulus_gpa": 97.529, "electronic_dielectric_constant": 3.871, "hse06_gap_between_levels_at_gamma_ev": 3.943, "failures": [], "structure_from_the_learned_potential": {"cubic_cell_side_angstrom": 10.404, "positions_angstrom": {"Al": [[4.77, 4.842, 8.193], [3.456, 0.593, 1.626], [0.322, 4.618, 10.392]], "N": [[6.511, 1.722, 2.94], [8.307, 4.054, 3.581], [1.01, 3.396, 8.991], [5.66, 6.494, 8.065], [10.032, 9.02, 7.811], [6.703, 3.807, 1.192], [0.65, 6.31, 7.718], [3.294, 4.302, 2.025], [9.81, 0.561, 2.347], [1.928, 1.735, 1.521], [4.241, 6.621, 0.351], [7.422, 9.73, 1.546], [8.351, 0.42, 6.313], [8.343, 4.456, 9.51], [4.397, 4.058, 9.916], [5.237, 1.093, 0.397], [1.879, 5.566, 10.316], [8.339, 6.637, 7.97], [4.151, 0.211, 3.538], [8.851, 2.065, 8.51], [8.344, 7.587, 2.267], [0.125, 8.494, 1.729], [9.612, 6.977, 10.007], [2.318, 10.342, 8.809], [7.455, 8.498, 6.485], [3.012, 5.162, 7.827], [2.432, 10.228, 6.328], [4.827, 8.932, 9.526], [6.358, 9.848, 4.432], [8.49, 3.394, 6.435], [0.772, 3.762, 3.336], [10.265, 0.79, 10.07], [7.733, 1.709, 0.388], [9.818, 3.106, 1.135], [5.593, 4.012, 3.868], [3.991, 5.621, 4.632], [9.997, 5.466, 1.574], [6.226, 3.018, 8.476], [1.536, 9.806, 3.681], [9.171, 9.475, 4.146], [0.437, 1.231, 7.35], [1.246, 4.005, 6.18], [7.483, 10.061, 8.975], [6.862, 7.142, 0.031], [2.628, 7.314, 2.725], [6.973, 5.756, 5.626], [3.844, 8.4, 4.811], [3.341, 2.406, 7.403], [0.097, 1.688, 4.908], [5.375, 8.075, 2.374], [4.996, 0.641, 7.811], [2.941, 9.199, 1.057], [2.899, 2.843, 4.085]], "O": [[2.45, 7.777, 8.911], [5.52, 1.824, 5.584], [9.676, 5.657, 5.358], [1.604, 6.716, 5.209], [5.155, 4.066, 6.561]], "Si": [[1.639, 8.692, 2.333], [2.989, 6.951, 4.413], [6.727, 0.868, 1.46], [10.4, 0.292, 3.913], [3.411, 5.072, 0.467], [3.913, 4.201, 3.625], [5.715, 10.359, 9.174], [3.065, 9.065, 9.653], [2.138, 3.112, 2.505], [1.273, 3.013, 4.799], [7.851, 9.595, 5.181], [5.114, 2.345, 7.124], [0.162, 1.982, 8.817], [2.876, 9.86, 4.734], [5.626, 2.982, 10.256], [5.494, 5.011, 5.242], [5.389, 7.27, 9.578], [6.936, 8.055, 1.514], [6.809, 3.44, 2.886], [7.017, 6.896, 6.97], [3.29, 0.698, 7.589], [9.869, 7.351, 8.33], [8.367, 4.697, 5.247], [1.055, 10.069, 7.529], [8.32, 9.583, 7.513], [9.694, 7.068, 1.337], [5.645, 0.994, 4.222], [2.052, 6.195, 8.733], [7.908, 3.398, 8.101], [2.164, 3.674, 7.659], [9.451, 1.745, 6.361], [8.101, 6.228, 9.607], [0.726, 5.664, 6.115], [9.747, 4.185, 2.587], [8.208, 3.35, 0.466], [8.559, 0.819, 9.657], [9.016, 9.298, 2.388], [3.885, 7.685, 1.612], [5.072, 9.003, 3.78], [0.205, 1.46, 1.199]]}}, "structure_relaxed_by_dft": {"cubic_cell_side_angstrom": 10.396, "positions_angstrom": {"Al": [[4.764, 4.819, 8.2], [3.479, 0.607, 1.607], [0.339, 4.55, 10.393]], "N": [[6.517, 1.731, 2.935], [8.305, 4.055, 3.583], [1.015, 3.373, 8.985], [5.649, 6.481, 8.054], [10.026, 9.015, 7.782], [6.705, 3.814, 1.19], [0.647, 6.303, 7.714], [3.307, 4.293, 2.032], [9.809, 0.553, 2.344], [1.934, 1.733, 1.522], [4.227, 6.612, 0.346], [7.421, 9.722, 1.532], [8.331, 0.421, 6.31], [8.344, 4.453, 9.495], [4.403, 4.047, 9.92], [5.232, 1.093, 0.405], [1.873, 5.533, 10.324], [8.33, 6.643, 7.96], [4.154, 0.224, 3.519], [8.843, 2.054, 8.489], [8.339, 7.577, 2.268], [0.129, 8.484, 1.728], [9.59, 7.022, 9.992], [2.315, 10.326, 8.791], [7.429, 8.496, 6.475], [3.008, 5.155, 7.837], [2.439, 10.222, 6.318], [4.815, 8.918, 9.516], [6.358, 9.844, 4.411], [8.481, 3.396, 6.425], [0.767, 3.767, 3.338], [10.256, 0.78, 10.059], [7.714, 1.726, 0.371], [9.828, 3.085, 1.132], [5.593, 4.018, 3.87], [3.987, 5.623, 4.635], [9.945, 5.449, 1.53], [6.22, 3.015, 8.466], [1.533, 9.799, 3.682], [9.155, 9.473, 4.146], [0.438, 1.228, 7.33], [1.239, 4.011, 6.179], [7.477, 10.046, 8.975], [6.852, 7.129, 0.027], [2.625, 7.306, 2.728], [6.969, 5.755, 5.623], [3.842, 8.404, 4.804], [3.341, 2.404, 7.393], [0.091, 1.688, 4.908], [5.368, 8.074, 2.361], [5.001, 0.648, 7.814], [2.941, 9.197, 1.058], [2.89, 2.843, 4.09]], "O": [[2.418, 7.763, 8.945], [5.533, 1.818, 5.58], [9.668, 5.661, 5.353], [1.597, 6.729, 5.206], [5.144, 4.062, 6.561]], "Si": [[1.639, 8.689, 2.335], [2.988, 6.957, 4.414], [6.732, 0.87, 1.46], [10.389, 0.29, 3.915], [3.414, 5.059, 0.475], [3.911, 4.196, 3.633], [5.711, 10.34, 9.167], [3.055, 9.058, 9.652], [2.138, 3.11, 2.51], [1.261, 3.01, 4.803], [7.838, 9.592, 5.178], [5.116, 2.339, 7.116], [0.166, 1.962, 8.804], [2.876, 9.865, 4.723], [5.636, 2.97, 10.251], [5.488, 5.011, 5.247], [5.379, 7.257, 9.571], [6.931, 8.045, 1.51], [6.808, 3.45, 2.885], [7.005, 6.895, 6.968], [3.297, 0.696, 7.583], [9.862, 7.355, 8.319], [8.36, 4.7, 5.242], [1.056, 10.064, 7.511], [8.306, 9.572, 7.506], [9.687, 7.068, 1.323], [5.645, 0.999, 4.21], [2.038, 6.181, 8.741], [7.901, 3.392, 8.091], [2.161, 3.666, 7.653], [9.431, 1.748, 6.363], [8.099, 6.229, 9.596], [0.727, 5.669, 6.111], [9.741, 4.188, 2.583], [8.216, 3.36, 0.471], [8.553, 0.816, 9.654], [9.008, 9.286, 2.387], [3.877, 7.676, 1.608], [5.069, 9.001, 3.769], [0.217, 1.441, 1.196]]}}, "run_times": ["melt and quench on the learned potential PET-MAD-S 1.6 (with VASP's single points, to correct its pressure), 6 runs (99 to 101 atoms): 4,069 to 7,776 s each on 4 vCPUs (AMD EPYC, Intel Xeon).", "r²SCAN+rVV10 relaxation in VASP, 6 runs (99 to 101 atoms): 226 to 333 s each on 16 vCPUs (AMD EPYC, Intel Xeon).", "r²SCAN response to a field in VASP, 4 runs (99 to 101 atoms): 756 to 1,053 s each on 16 vCPUs (AMD EPYC, Intel Xeon).", "r²SCAN+rVV10 force constants in VASP, 4 runs (99 to 101 atoms): 404 to 623 s each on 16 vCPUs (AMD EPYC, Intel Xeon).", "r²SCAN+rVV10 elastic constants in VASP, 6 runs (99 to 101 atoms): 614 to 1,140 s each on 16 vCPUs (AMD EPYC).", "HSE06 levels in VASP, 4 runs (99 to 101 atoms): 87 to 235 s each on 16 vCPUs (AMD EPYC).", "r²SCAN optical spectrum in VASP, 4 runs (99 to 101 atoms): 284 to 1,011 s each on 16 vCPUs (AMD EPYC)."]}